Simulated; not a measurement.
{"formula": "GeSbSe", "space_group": "C2/m", "property": "band gap", "method": {"name": "HSE06, without phonons or spin–orbit coupling, but for the values that name the coupling", "program": "dft"}, "notes": ["HSE06's band edges were sought on its k-mesh, at points where the ground state's bands lie at or near their edges, and where its own levels pointed to a narrower gap. So a place that symmetry doesn't fix is usually taken from those bands, and is only rough.", "The change that spin–orbit coupling makes to the gap is from HSE06 made self-consistent with it.", "Coordinates of k are in the reciprocal axes of the conventional cell."], "values": {"band_gap_eV": 0.54, "gap_type": "indirect", "valence_top_at": "zone-boundary point k = (1, 0, −0.5)", "conduction_bottom_at": "zone-boundary point k = (0.5, 0.5, −0.5)", "least_direct_gap_eV": 1.14, "least_direct_gap_at": "near k = (0.59, 0, 0.25)", "band_gap_with_spin_orbit_eV": 0.53, "least_direct_gap_with_spin_orbit_eV": 1.1}, "structure": {"cell": {"a": 11.634, "b": 4.14, "c": 7.057, "beta": 91}, "sites": [["Ge", "4i", 0.0553, 0, 0.2965], ["Sb", "4i", 0.3859, 0, 0.9215], ["Se", "4i", 0.1418, 0, 0.6065]], "relaxed_in": "r²SCAN+rVV10", "starting_structure": "a calculated one from the Alexandria database"}, "ground_state": {"method": "r²SCAN+rVV10", "program": "dft", "energy_above_hull_meV_per_atom": 66, "band_gap_eV": 0.21, "band_gap_with_spin_orbit_eV": 0.21, "magnetic_order": "none"}, "notes_on_the_results": {"notes": ["The remaining notes are on the crystal's structure and ground state.", "Another structure of this formula, one built by analogy with a form of GeAsSe, in space group Pnna, lies 52 meV per atom below the crystal."], "on_the_method": {"known_error": "In our tests on 27 semiconductors to which it gave under 1 eV, HSE06 missed the measured gap by 0.2 eV on average."}}, "run_times": {"this_property": ["HSE06 single point with band energies, 2 runs (6 atoms): 6 s (30 k-points, bands at 3 k-points) and 44 s (96 k-points, bands at 7 k-points) on 16 vCPUs.", "HSE06+SOC single point with band energies (6 atoms, 30 k-points, bands at 3 k-points): 45 s on 16 vCPUs (AMD EPYC 9R45).", "Together these used 25 vCPU-minutes."]}}